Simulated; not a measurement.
{"formula": "ZnBeTe2", "space_group": "I-42d", "property": "effective masses", "method": {"name": "r²SCAN+rVV10 without spin–orbit coupling or phonons, as the bare bands' conductivity masses, averaged over each edge's carriers at 300 K", "program": "The DFT code and BoltzTraP2 26.3.1", "known_error": "In our tests against HSE06 with spin–orbit coupling, r²SCAN's mean masses were 8% off for the electrons of 12 semiconductors and 13% off for the holes of nine, which were mostly too light."}, "notes": ["A carrier's mass is the harmonic mean over directions.", "The distance to the next band is the least at one k-point, among the states within 0.1 eV of the edge.", "Spin–orbit coupling on its heavy atoms can change the masses markedly.", "Coordinates of k are in the reciprocal axes of the conventional cell.", "The remaining notes are on the crystal's structure and ground state.", "The gap in r²SCAN+rVV10 is typically 20 to 30% too narrow, by our tests.", "With spin–orbit coupling a gap in r²SCAN+rVV10 is usually too narrow, so it needn't be nearer the real one than the gap without."], "structure": {"cell": {"a": 5.872, "c": 11.636}, "sites": [["Zn", "4a", 0, 0, 0], ["Be", "4b", 0, 0, 0.5], ["Te", "8d", 0.276, 0.25, 0.125]], "relaxed_in": "r²SCAN+rVV10", "starting_structure": "a calculated one from the Alexandria database"}, "values": {"electron_mass_mₑ": 0.38, "electron_masses_by_direction_mₑ": {"in the ab plane": 0.27, "along c": 1.6}, "electron_density_of_states_mass_mₑ": 0.72, "effective_density_of_conduction_states_at_300_K_per_cm3": 1.5e+19, "conduction_bottom_at": "near k = (0, 0, 0.4)", "distance_to_the_next_conduction_band_eV": 0.05, "hole_mass_mₑ": 0.46, "hole_masses_by_direction_mₑ": {"in the ab plane": 0.46, "along c": 0.46}, "hole_density_of_states_mass_mₑ": 1.4, "effective_density_of_valence_states_at_300_K_per_cm3": 4e+19, "valence_top_at": "Γ", "distance_to_the_next_valence_band_eV": 0.0}, "ground_state": {"method": "r²SCAN+rVV10", "program": "dft", "energy_above_hull_meV_per_atom": 6, "magnetic_order": "none"}, "notes_on_the_results": {"notes": ["Three bands meet at the valence top."]}, "run_times": {"this_property": ["r²SCAN+rVV10 single point with band energies, 2 runs (8 atoms, 75 k-points): 4 s (bands at 1 k-point) and 11 s (bands at 30 k-points) on 4 vCPUs (AMD EPYC).", "r²SCAN+rVV10 single point with band energies, 5 runs (8 atoms, 75 k-points): from 10 s (bands at 136 k-points) to 14 s (bands at 320 k-points) on 16 vCPUs (AMD EPYC), summing to 59 s.", "BoltzTraP2, band interpolation and Boltzmann transport (8 atoms, 7 bands, 634 irreducible k-points): 15 s on 4 vCPUs (Intel Xeon).", "Together these used 18 vCPU-minutes."]}}